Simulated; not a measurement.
{"formula": "Zr6Ru5Zn", "space_group": "Immm", "property": "relaxed structure and formation energy", "method": {"name": "r²SCAN", "program": "dft", "known_error": "On alloys and other crystals with few anions or none in our tests, it missed measured formation enthalpies by 0.05 eV per atom and volumes by 1.5% on average. Its competing phases and elements may have used any of our builds. Put on one zero, their energies agreed within 0.13 meV per atom in nine of ten, but about one magnetic run in fifty ended in another state."}, "notes": ["A learned potential took the relaxation's first steps, and DFT finished it. No distortion of lower symmetry was looked for, except any that an order of spins or orbitals brings, so the crystal may be unstable against one.", "The hull is built from a list of measured and predicted phases of these elements, in the same method. Most of those were relaxed by a learned potential and then loosely by DFT, which in a few left the potential's cell as it was.", "In our tests the cohesive energies of 22 transition metals missed by 0.4 eV per atom on average, and a compound carries its elements' errors in proportion.", "The states at the Fermi level are averaged over about 0.1 eV.", "A label such as Zr1 counts that element's sites, in the structure's order.", "The formation energy is relative to ω-Zr (lower in r²SCAN than its usual form), hcp Ru and hcp Zn.", "Our list of phases has no other structure of this formula, so none was compared."], "structure": {"cell": {"a": 4.623, "b": 6.543, "c": 13.895}, "sites": [["Zr", "4g", 0, 0.2462, 0], ["Zr", "8l", 0, 0.2512, 0.3319], ["Ru", "2b", 0, 0.5, 0.5], ["Ru", "4i", 0, 0, 0.1671], ["Ru", "4j", 0.5, 0, 0.3341], ["Zn", "2c", 0.5, 0.5, 0]], "relaxed_in": "r²SCAN", "before_relaxation": {"source": "a calculated one from the Alexandria database", "space_group": "Immm", "cell": {"a": 4.658, "b": 6.563, "c": 13.988}, "sites": [["Zr", "4g", 0, 0.2464, 0], ["Zr", "8l", 0, 0.2513, 0.3319], ["Ru", "2b", 0, 0.5, 0.5], ["Ru", "4i", 0, 0, 0.1671], ["Ru", "4j", 0.5, 0, 0.3339], ["Zn", "2c", 0.5, 0.5, 0]]}}, "values": {"formation_energy_eV_per_atom": -0.618, "energy_above_hull_meV_per_atom": 36, "cohesive_energy_eV_per_atom": 6.21, "band_gap_eV": 0.0, "states_at_fermi_level_per_eV_per_atom": 0.34, "unenhanced_sommerfeld_coefficient_mJ_per_K2_per_mol_of_atoms": 0.81, "density_g_per_cm3": 8.83, "volume_Å3_per_atom": 17.51, "magnetic_order": "none", "dimensions_of_bonding": 3, "is_polar": false, "nearest_neighbours_Å": {"Zr–Ru": 2.82, "Zr–Zn": 2.85}, "neighbours": {"Zr1": "6 Ru (2 at 2.82, 2 at 2.83 and 2 at 2.84 Å), 2 Zn at 2.85 Å and 6 Zr (1 at 3.22, 4 at 3.29 and 1 at 3.32 Å)", "Zr2": "7 Ru at 2.82 to 2.85 Å, 1 Zn at 2.86 Å and 6 Zr (2 at 3.24, 1 at 3.26 and 3 at 3.29 Å)", "Ru1": "8 Zr (4 at 2.82 and 4 at 2.85 Å), 2 Zn at 3.27 Å and 4 Ru at 3.28 Å", "Ru2": "8 Zr (2 at 2.82 and 6 at 2.83 Å) and 6 Ru (2 at 3.27 and 4 at 3.28 Å)", "Ru3": "8 Zr (2 at 2.82 and 6 at 2.84 Å), 2 Zn at 3.26 Å and 4 Ru (2 at 3.27 and 2 at 3.28 Å)", "Zn": "8 Zr (4 at 2.85 and 4 at 2.86 Å) and 6 Ru (4 at 3.26 and 2 at 3.27 Å)"}, "lowest_mixture_of_other_formulas": [{"formula": "ZrRu", "space_group": "Pm-3m", "share_of_atoms": 0.833, "formation_energy_eV_per_atom": -0.72, "structure_is_from": "the Materials Project"}, {"formula": "ZrZn", "space_group": "Pm-3m", "share_of_atoms": 0.167, "formation_energy_eV_per_atom": -0.322, "structure_is_from": "the Materials Project"}], "energy_above_that_mixture_meV_per_atom": 36}, "notes_on_the_results": {"notes": ["No lower state came from starting with parallel spins."]}, "run_times": {"relaxation_and_ground_state": ["The learned potential PET-MAD, first guess at the structure, which DFT may not use (12 atoms): 15 s on 4 vCPUs (AMD EPYC).", "r²SCAN single point, 4 runs (12 atoms): from 19 s (160 k-points, light settings) to 38 s (160 k-points, spin-polarised, light settings) on 4 vCPUs (Intel Xeon), summing to 1.9 min.", "r²SCAN single point (12 atoms, 432 k-points): 6 s on 16 vCPUs (AMD EPYC).", "r²SCAN relaxation, 2 runs (12 atoms): 10 s (200 k-points, 5 steps) and 12 s (432 k-points, 4 steps) on 16 vCPUs (AMD EPYC).", "r²SCAN single point with band energies (12 atoms, 192 k-points, bands at 175 k-points): 15 s on 16 vCPUs (Intel Xeon).", "Together these used 20 vCPU-minutes."]}}